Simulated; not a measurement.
{"formula": "Ba6AuAs2", "space_group": "C2/m", "property": "electric field gradients and quadrupole couplings", "method": {"name": "r²SCAN+rVV10", "program": "dft", "known_error": "These runs use the DFT code's usual PAW data, as the ground state did."}, "notes": ["The gradients are for atoms at rest. Vzz is the tensor's principal value of largest size. A coupling is the size of eQVzz/h, for the isotope's tabulated quadrupole moment Q (Stone, IAEA, INDC(NDS)-0833, 2021). A site's number counts its element's sites in the structure's order.", "Spin–orbit coupling is left out, which can move the gradients at and beside Au. In our tests it moved some heavy elements' by next to nothing, and Bi's in Bi₂Se₃ by over half.", "The gradients are those of the magnetic state, whose order, uneven filling of the orbitals or slight distortion can give a site a gradient or an asymmetry that the structure's symmetry forbids. Where it makes a site's atoms differ, the largest is given. An NQR line leaves out the hyperfine field of that order, which would split it.", "The remaining notes are on the crystal's structure and ground state.", "r²SCAN+rVV10 can give a metal moments that are too large, or that the real one lacks, and can choose the wrong order."], "caution": "Some of these results are doubtful; see the notes after them.", "values": {"sites": {"Ba1": {"Vzz_1e21_V_per_m2": 8.08, "asymmetry": 0.19, "isotope": "137Ba", "quadrupole_coupling_size_MHz": 46.1, "highest_NQR_line_MHz": 23.2}, "Ba2": {"Vzz_1e21_V_per_m2": 2.6, "asymmetry": 0.08, "isotope": "137Ba", "quadrupole_coupling_size_MHz": 14.8, "highest_NQR_line_MHz": 7.43}, "Ba3": {"Vzz_1e21_V_per_m2": -7.57, "asymmetry": 0.45, "isotope": "137Ba", "quadrupole_coupling_size_MHz": 43.2, "highest_NQR_line_MHz": 22.3}, "Au": {"Vzz_1e21_V_per_m2": 20.4, "asymmetry": 0.31, "Vzz_axis": "at 28° to its shortest bond (to Ba)", "isotope": "197Au", "quadrupole_coupling_size_MHz": 270, "highest_NQR_line_MHz": 137}, "As": {"Vzz_1e21_V_per_m2": 2.41, "asymmetry": 0.11, "isotope": "75As", "quadrupole_coupling_size_MHz": 18.1, "highest_NQR_line_MHz": 9.07}}}, "structure": {"cell": {"a": 20.62, "b": 4.743, "c": 9.327, "beta": 102.48}, "sites": [["Ba", "4i", 0.1618, 0, 0.0987], ["Ba", "4i", 0.1733, 0, 0.5785], ["Ba", "4i", 0.4946, 0, 0.7502], ["Au", "2a", 0, 0, 0], ["As", "4i", 0.3357, 0, 0.662]], "relaxed_in": "r²SCAN+rVV10", "starting_structure": "a calculated one from the Alexandria database"}, "ground_state": {"method": "r²SCAN+rVV10", "program": "dft", "energy_above_hull_meV_per_atom": 69, "magnetic_order": "antiferromagnetic"}, "notes_on_the_results": {"notes": ["The gradient at Au is less sure than the known error says. Those of linear gold(I) were 11 to 38% too small, and those of square-planar gold(III) up to 1.9 mm/s off, most of all where the measured one is near zero.", "At Ba1, Ba2, Ba3 and As, a coarser mesh of k-points may change the gradient by up to a quarter, or by 0.04 × 10²¹ V/m² where it is small."]}, "run_times": {"this_property": ["r²SCAN+rVV10 single point with electric field gradients (18 atoms, 216 k-points, spin-polarised): 8.3 min on 16 vCPUs (Intel Xeon).", "r²SCAN+rVV10 single point with electric field gradients on a coarser k-mesh as a check (18 atoms, 120 k-points, spin-polarised): 4.7 min on 16 vCPUs (Intel Xeon).", "Together these used 3.5 vCPU-hours."]}}